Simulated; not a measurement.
{"formula": "Cs4Mg3H10", "space_group": "Cmce", "property": "band gap", "method": {"name": "HSE06, without phonons or spin–orbit coupling, but for the values that name the coupling", "program": "dft"}, "notes": ["HSE06's band edges were sought on its k-mesh, at points where the ground state's bands lie at or near their edges, and where its own levels pointed to a narrower gap. So a place that symmetry doesn't fix is usually taken from those bands, and is only rough.", "Coordinates of k are in the reciprocal axes of the conventional cell.", "The remaining notes are on the crystal's structure and ground state.", "The measured crystal that matches it was made under high pressure, and may be only metastable at normal pressure."], "values": {"band_gap_eV": 4.27, "gap_type": "indirect", "valence_top_at": "Γ", "conduction_bottom_at": "near k = (0.45, 0, 0)", "least_direct_gap_eV": 4.41, "least_direct_gap_at": "near k = (0.4, 0, 0)", "band_gap_with_spin_orbit_eV": 4.27}, "structure": {"cell": {"a": 6.236, "b": 14.729, "c": 13.708}, "sites": [["Cs", "8f", 0, 0.0464, 0.3609], ["Cs", "8f", 0, 0.2459, 0.1056], ["Mg", "4a", 0, 0, 0], ["Mg", "8f", 0, 0.1168, 0.8441], ["H", "8e", 0.25, 0.3918, 0.25], ["H", "8f", 0, 0.0235, 0.1416], ["H", "8f", 0, 0.2553, 0.3535], ["H", "16g", 0.2056, 0.0945, 0.9603]], "relaxed_in": "r²SCAN", "starting_structure": "a measured one, of the deuterated compound, from the Crystallography Open Database"}, "ground_state": {"method": "r²SCAN", "program": "dft", "energy_above_hull_meV_per_atom": 0, "band_gap_eV": 3.76, "magnetic_order": "none"}, "notes_on_the_results": {"notes": ["Spin–orbit coupling doesn't change the gap in r²SCAN on this structure, and so is taken not to change HSE06's."], "on_the_method": {"known_error": "In our tests on crystals other than halides to which it gave 4 to 6 eV, HSE06 missed 14 measured band gaps by 0.4 eV on average, nearly always too narrow, and 28 edges of absorption by as much, either way."}}, "run_times": {"this_property": ["HSE06 single point with band energies (34 atoms, 12 k-points, bands at 6 k-points): 34 s on 16 vCPUs (AMD EPYC).", "r²SCAN+SOC single point with band energies (34 atoms, 16 k-points, with a search for the band edges over many further k-points): 21 s on 16 vCPUs (AMD EPYC).", "Together these used 15 vCPU-minutes.", "Of these, the runs added for a study of the band edges with spin–orbit coupling (methods run: r²SCAN+SOC) used 5.6 vCPU-minutes.", "A calculation may also rest on runs that weren't added for it."]}}